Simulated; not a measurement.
{"formula": "CrAu6Zn", "space_group": "P4/mmm", "property": "plasma frequency and Fermi velocity", "method": {"name": "r²SCAN", "program": "The DFT code and BoltzTraP2 26.3.1", "known_error": "In our tests on 28 metals, its plasma frequencies missed the measured ones by 13% in the median and were mostly too high, most of all in the magnets Fe and FeSn, at 1.7 and 2.6 times the measured."}, "notes": ["BoltzTraP2 interpolated the bands from 540 irreducible k-points. The sums over the Fermi surface are at 300 K, without spin–orbit coupling. The plasma frequency is Drude's, unscreened. All electrons are taken to have one mean free path λ, which isn't calculated. Correlations that make electrons heavier are left out.", "These are the figures of the magnetic order that is given, and can change much with that order.", "The remaining notes are on the crystal's structure and ground state.", "r²SCAN puts the magnetic metals Cr, Fe and Co too low in energy beside many of their compounds, so one that has been made can seem unstable, most of all where that element is among its competing phases.", "r²SCAN can give a metal moments that are too large, or that the real one lacks, and can choose the wrong order."], "structure": {"cell": {"a": 4.052, "c": 8.213}, "sites": [["Cr", "1a", 0, 0, 0], ["Au", "1c", 0.5, 0.5, 0], ["Au", "1d", 0.5, 0.5, 0.5], ["Au", "4i", 0, 0.5, 0.2517], ["Zn", "1b", 0, 0, 0.5]], "relaxed_in": "r²SCAN", "starting_structure": "a calculated one from the Alexandria database"}, "values": {"plasma_frequency_eV": 5.45, "rms_fermi_velocity_1e5_m_per_s": 7.71, "resistivity_times_mean_free_path_1e-16_ohm_m2": 13.5, "lowest_plasma_frequency_eV": 5.2, "highest_plasma_frequency_eV": 5.57, "resistivity_times_mean_free_path_along_best_axis_1e-16_ohm_m2": 13.2, "resistivity_times_mean_free_path_along_worst_axis_1e-16_ohm_m2": 14.3}, "ground_state": {"method": "r²SCAN", "program": "dft", "energy_above_hull_meV_per_atom": 35, "magnetic_order": "antiferromagnetic"}, "notes_on_the_results": {"notes": ["The plasma frequency is 5.57 eV in the ab plane and 5.20 along c, with a root mean square of 5.45. On their own k-mesh, these sums have 0.32 states per eV and atom at the Fermi level.", "The resistivity times λ is 13.2 × 10⁻¹⁶ Ω m² in the ab plane and 14.3 along c, with a harmonic mean of 13.5."]}, "run_times": {"this_property": ["r²SCAN single point with band energies, 8 runs (16 atoms, 324 k-points, spin-polarised): from 28 s (bands at 40 k-points) to 91 s (bands at 320 k-points) on 16 vCPUs (AMD EPYC), summing to 7.9 min.", "BoltzTraP2, band interpolation and Boltzmann transport, 4 runs (16 atoms, 22 bands): from 13 s (40 irreducible k-points) to 27 s (540 irreducible k-points) on 4 vCPUs (AMD EPYC), summing to 76 s.", "Together these used 2.2 vCPU-hours."]}}